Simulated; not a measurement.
{"formula": "Pd7Te", "space_group": "Fm-3m", "property": "orbital make-up of the electronic states", "method": {"name": "r²SCAN, with Löwdin's projections of the states", "program": "our DFT code", "known_error": "In our tests on 61 crystals, our DFT code and VASP agreed within 0.05 eV on a centre and 1 point on a share nine times in ten, but another choice of orbitals often changes a share by 10 to 60% of itself, and typically moves a centre by 0.1 eV, or by 0.3 for an early metal's d and 0.7 for a metal's p."}, "notes": ["Our DFT code projects the states on free atoms' orbitals, made orthogonal by Löwdin's method, and our own script averages over energy, so counts and shares are approximate.", "A shell's centre is the mean energy of the middle 80% of its filled states, over all its element's atoms, and its marks are the means around their 10% and 90% points. Its count includes its share of the bonds, so a formally empty shell has one too.", "Energies are from the Fermi level, and states are counted down to −12 eV, or −17 for Te 5s and Te 5p. A shell may have gaps between its marks, so its centre is a mean and needn't be a level. Weight in a distant band can pull a mark far out, and the centre too.", "Densities of states are of both spins, and are converged to about 5%, except beside narrow peaks and in dips. Those at the Fermi level are averaged over about 0.1 eV, so beside a steep edge they take in its tail.", "The rest of the states lies in shells that aren't named, such as most elements' outer s, or in no orbital, as between the atoms. Most metals' empty p shells aren't projected on, so their neighbours' counts and shares take in part of that weight.", "These states are calculated without spin–orbit coupling, which would split Te 5p."], "values": {"filled_shells": {"Pd 4d": {"electrons_per_atom": 9.3, "centre_eV": -2.49, "lower_mark_eV": -4.5, "upper_mark_eV": -0.5}, "Te 5s": {"electrons_per_atom": 1.7, "centre_eV": -12.68, "lower_mark_eV": -13.6, "upper_mark_eV": -3.8}, "Te 5p": {"electrons_per_atom": 3.6, "centre_eV": -5.79, "lower_mark_eV": -6.9, "upper_mark_eV": -2.4}}, "states_at_the_fermi_level_per_eV_per_atom": 1.29, "mean_states_per_eV_per_atom_in_ranges_from_the_fermi_level": {"−1.5 to 0 eV": 1.57, "−0.3 to 0 eV": 1.87, "0 to 0.3 eV": 0.74, "0 to 1.5 eV": 0.4}, "shares_at_the_fermi_level_percent": {"Pd 4d": 91, "Te 5p": 6, "the rest": 3}, "states_at_the_fermi_level_per_eV_per_atom_of_its_element": {"Pd 4d": 1.34, "Te 5s": 0.041, "Te 5p": 0.63}}, "structure": {"cell": {"a": 7.945}, "sites": [["Pd", "4a", 0, 0, 0], ["Pd", "24d", 0, 0.25, 0.25], ["Te", "4b", 0.5, 0.5, 0.5]], "relaxed_in": "r²SCAN", "starting_structure": "a calculated one from the Alexandria database"}, "ground_state": {"method": "r²SCAN", "program": "our DFT code", "energy_above_hull_meV_per_atom": 40, "magnetic_order": "none"}, "notes_on_the_results": {"notes": ["Within 1.5 eV of the Fermi level the density of states, per eV and atom and averaged over about 0.1 eV, is highest (1.91) at −0.15 eV. Within 1.5 eV of the Fermi level it is lowest (0.27) at +1.30 eV."]}, "run_times": {"this_property": ["Our DFT code, r²SCAN single point with density of states (8 atoms, 8×8×8 k-mesh, 14×14×14 k-mesh for the density of states): 21 s on 4 vCPUs (AMD EPYC)."]}}